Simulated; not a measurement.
{"material": "Pnma IrGe(011) on P-3m1 Sb₂Te(0001)", "family": "joints between two conductors", "design": {"substrate": "Sb2Te", "film": "IrGe", "fit": 1}, "method": "One abrupt interface between two stoichiometric slabs in vacuum, at 0 K, with the film strained to the substrate. Indices are on the axes of each space group's standard setting. Each crystal was relaxed beforehand in r²SCAN+rVV10 in VASP. The learned potential PET-MAD ranked its faces and endings, and with D3 chose the arrangement, and but for magnetic metals and some other magnets set the film's thinning and inner displacements and each slab's far face, which DFT holds as they are. r²SCAN+rVV10 in our DFT code (PAW, 480 eV, dipole correction) relaxed up to 6 Å on each side of the interface, and the same atoms of each slab alone, for up to three pairs of endings. The values are those of the pair with the highest work of separation less the cost of its two cuts, which is the potential's less what the bare slabs gain in DFT.", "check_against_measurements": {"summary": "The works were compared with published values for 30 pairs. The 6 pairs of solid elements, whose values rest on estimated surface energies, were 0.27 J/m² off (root mean square), but the 24 of a metal on a carbide, nitride or boride, mostly measured as liquid drops and then raised by 28% (the median by which the solid metals' calculated surface energies exceed their liquids' measured surface tensions), were 1.3 J/m² too high on average, and their differences hardly beat predicting none (1.15 against 1.26 J/m²). The work functions of 41 faces, nearly all of elements, were 0.31 eV off, and 0.11 eV too low on average. Works between other compounds, and the distance, are unchecked. About a fifth of the library was added after this comparison: most of its magnets, ordered alloys and semimetals, every crystal of over 24 atoms, and those with Pr, Nd or a noble gas.", "properties": {"work of separation": {"bar": "missed, with an error in a change of 1.18 J/m², against a bar of 0.45 and 1.44 for predicting no change", "least_change_taken_as_resolved": "1.45 J/m²"}, "contact potential": {"bar": "missed, with an error in a change of 0.41 eV, against a bar of 0.30 and 0.82 for predicting no change", "least_change_taken_as_resolved": "0.45 eV"}}}, "warnings": ["Nothing tests how far the two crystals would react in time, or whether this interface could be grown. Other faces, endings or oxygen contents can give very different values."], "caution": "Some of these results are doubtful; see the notes after them.", "substrate": {"formula": "Sb2Te", "space_group": "P-3m1", "lattice_lengths_A": [4.316, 4.316, 17.768], "face": "(0001)", "cells_in_the_ending": 1, "outer_planes_before_relaxing": "Sb, Sb at 1.5 Å", "on_the_relaxed_bare_face": "each element's outermost atom lies at a depth of 0.0 Å for Sb and 7.9 Å for Te", "bare_work_function_eV": 4.31}, "film": {"formula": "IrGe", "space_group": "Pnma", "lattice_lengths_A": [5.56, 3.551, 6.255], "face": "(011)", "cells_in_the_ending": 1, "outer_planes_before_relaxing": "Ge₂, Ir₄ at 1.0 Å, Ge₂ at 2.0 Å", "on_the_relaxed_bare_face": "each element's outermost atom lies at a depth of 0.0 Å for Ge and 0.6 Å for Ir", "note": "The lattice lengths are the unstrained crystal's, and the bare levels the strained film's.", "bare_work_function_eV": 4.86}, "fit": "3 cells of IrGe(011) on 8 of Sb₂Te(0001), with [01-1] along [1-100], in 129.0 Å² and 168 atoms; the film is strained by +3.9% and +3.5% in the plane and −3.1% along its normal", "values": {"work_of_separation_J_per_m2": 1.02, "shortest_distance_across_A": 2.64, "contact_potential_eV": 0.54}, "standard_errors": {"contact_potential_eV": 0.17}, "definitions": {"work_of_separation_J_per_m2": "The energy to part the interface into two relaxed slabs, with the film still strained.", "shortest_distance_across_A": "The shortest distance between an atom of the substrate and one of the film.", "contact_potential_eV": "The film's work function less the substrate's, on the bare faces that join.", "standard_errors": "Rough allowances for tied endings, a field in a slab, charge in r²SCAN's bands or a semimetal's gap on the k-mesh. They aren't statistical, and leave out the method's own error."}, "search": ["the learned potential PET-MAD, with D3's dispersion, relaxed 32 placings of 2 pairs of endings, and has a work of separation of 1.14 J/m² for this one", "Sb₂Te ends, before relaxing and in one cell of its face, in Sb, Sb at 1.5 Å", "IrGe ends, before relaxing and in one cell of its face, in Ge₂, Ir₄ at 1.0 Å, Ge₂ at 2.0 Å"], "other_endings": ["in the same DFT with Sb₂Te ending in Te, Sb at 1.7 Å, which ranks 0.31 J/m² behind: contact potential +0.47 eV and work of separation 0.70 J/m², with a bare work function of 4.39 eV for Sb₂Te and Ir–Te nearest across (its joined cell's furthest atom, of Ge, moved 0.47 Å)"], "bonding": "shortest distance across 2.64 Å (Ir–Sb, the film's atom first); contacts within 1.17 times their covalent radii and 0.7 Å of both atoms' shortest: Ir–Sb 7.7 per nm² at 2.64–2.95 Å, Ge–Sb 1.5 per nm² at 2.83 Å", "structure": {"cell_A": [[0.0, 7.475, 0.0], [-17.263, 0.0, 0.0], [0.0, 0.0, 40.32]], "symbols": "Te Sb Te Sb Te Sb Sb Sb Sb Te Sb Te Sb Te Sb Sb Sb Sb Te Sb Te Sb Te Sb Sb Sb Sb Te Sb Te Sb Te Sb Sb Sb Sb Te Sb Te Sb Te Sb Sb Sb Sb Te Sb Te Sb Te Sb Sb Sb Sb Te Sb Te Sb Te Sb Sb Sb Sb Te Sb Te Sb Te Sb Sb Sb Sb Ge Ge Ir Ir Ir Ir Ge Ge Ge Ge Ir Ir Ir Ir Ge Ge Ge Ge Ir Ir Ir Ir Ge Ge Ge Ge Ir Ir Ir Ir Ge Ge Ge Ge Ir Ir Ir Ir Ge Ge Ge Ge Ir Ir Ir Ir Ge Ge Ge Ge Ir Ir Ir Ir Ge Ge Ge Ge Ir Ir Ir Ir Ge Ge Ge Ge Ir Ir Ir Ir Ge Ge Ge Ge Ir Ir Ir Ir Ge Ge Ge Ge Ir Ir Ir Ir Ge Ge Ge Ge Ir Ir Ir Ir Ge Ge", "substrate_atoms": 72, "positions_from_the_learned_potential_A": [[-12.95, 2.49, 6.52], [-10.78, 1.25, 8.2], [-12.95, 0.0, 10.16], [-12.95, 2.49, 12.08], [-10.79, 1.25, 13.77], [-12.95, 7.48, 16.32], [-12.97, 2.52, 17.84], [-10.81, 1.46, 19.95], [-12.78, 0.0, 21.44], [-15.1, 6.23, 6.52], [-12.94, 4.99, 8.2], [-15.1, 3.74, 10.16], [-15.11, 6.23, 12.08], [-12.95, 4.98, 13.77], [-15.11, 3.74, 16.32], [-15.09, 6.18, 17.87], [-12.93, 4.79, 20.05], [-15.2, 3.59, 21.51], [-8.63, 2.49, 6.52], [-6.47, 1.25, 8.2], [-8.63, 0.0, 10.16], [-8.63, 2.49, 12.08], [-6.47, 1.25, 13.77], [-8.63, -0.0, 16.32], [-8.59, 2.49, 17.86], [-6.46, 1.27, 20.14], [-8.84, 0.1, 21.52], [-10.79, 6.23, 6.52], [-8.63, 4.99, 8.2], [-10.79, 3.74, 10.16], [-10.79, 6.23, 12.08], [-8.63, 4.98, 13.77], [-10.79, 3.74, 16.32], [-10.78, 6.24, 17.87], [-8.63, 5.01, 20.14], [-10.7, 3.71, 21.88], [-4.32, 2.49, 6.52], [-2.15, 1.25, 8.2], [-4.32, 0.0, 10.16], [-4.32, 2.49, 12.08], [-2.16, 1.25, 13.77], [-4.32, -0.0, 16.32], [-4.32, 2.5, 17.86], [-2.17, 1.06, 20.05], [-4.39, 7.45, 21.88], [-6.47, 6.23, 6.52], [-4.31, 4.99, 8.2], [-6.47, 3.74, 10.16], [-6.47, 6.23, 12.08], [-4.32, 4.98, 13.77], [-6.47, 3.74, 16.32], [-6.52, 6.23, 17.86], [-4.3, 5.2, 19.95], [-6.27, 3.83, 21.52], [-17.26, 2.49, 6.52], [-15.1, 1.25, 8.2], [-17.26, 0.0, 10.16], [0.0, 2.49, 12.08], [-15.11, 1.25, 13.77], [0.0, 0.0, 16.32], [-0.01, 2.44, 17.88], [-15.09, 1.16, 19.94], [-17.16, 7.33, 21.5], [-2.16, 6.23, 6.52], [-17.26, 4.99, 8.2], [-2.16, 3.74, 10.16], [-2.16, 6.23, 12.08], [0.0, 4.98, 13.77], [-2.16, 3.74, 16.32], [-2.14, 6.26, 17.84], [-0.02, 4.89, 19.95], [-2.34, 3.74, 21.44], [-4.98, 3.85, 33.79], [-4.34, 0.11, 33.8], [-6.1, 5.95, 33.23], [-8.98, 2.21, 33.23], [-6.04, 1.76, 33.04], [-3.29, 5.5, 33.04], [-7.31, 3.86, 32.36], [-7.77, 0.13, 32.36], [-4.96, 5.58, 31.09], [-4.36, 1.84, 31.1], [-6.07, 0.2, 30.37], [-9.01, 3.93, 30.37], [-6.15, 3.49, 30.17], [-3.18, 7.22, 30.18], [-7.21, 5.58, 29.31], [-7.87, 1.84, 29.31], [-4.96, 7.31, 28.18], [-4.36, 3.59, 28.19], [-6.05, 1.95, 27.4], [-9.03, 5.68, 27.4], [-6.15, 5.19, 27.06], [-3.17, 1.48, 27.1], [-7.21, 7.33, 26.37], [-7.87, 3.59, 26.37], [-4.9, 1.75, 25.22], [-4.37, 5.41, 25.17], [-6.09, 3.85, 24.16], [-9.0, 0.11, 24.16], [-6.08, 7.07, 24.16], [-3.25, 3.32, 24.13], [-7.2, 1.72, 23.76], [-7.89, 5.45, 23.76], [-10.74, 3.85, 33.79], [-10.1, 0.11, 33.8], [-11.85, 5.95, 33.23], [-14.74, 2.21, 33.23], [-11.79, 1.76, 33.04], [-9.04, 5.5, 33.04], [-13.06, 3.86, 32.36], [-13.52, 0.13, 32.36], [-10.72, 5.58, 31.09], [-10.12, 1.84, 31.1], [-11.82, 0.2, 30.37], [-14.77, 3.93, 30.37], [-11.9, 3.49, 30.17], [-8.93, 7.22, 30.18], [-12.97, 5.58, 29.31], [-13.62, 1.84, 29.31], [-10.72, 7.32, 28.19], [-10.11, 3.57, 28.18], [-11.81, 1.94, 27.38], [-14.79, 5.7, 27.39], [-11.91, 5.21, 27.1], [-8.93, 1.45, 27.06], [-12.98, 7.34, 26.36], [-13.62, 3.61, 26.34], [-10.71, 1.68, 25.17], [-10.18, 5.49, 25.21], [-11.85, 3.82, 24.28], [-14.7, 0.05, 24.48], [-11.84, 7.07, 24.14], [-9.0, 3.33, 24.16], [-13.03, 1.7, 23.58], [-13.64, 5.46, 23.74], [-16.49, 3.85, 33.79], [-15.85, 0.11, 33.8], [-0.34, 5.95, 33.23], [-3.23, 2.21, 33.23], [-0.28, 1.76, 33.04], [-14.8, 5.5, 33.04], [-1.56, 3.86, 32.36], [-2.02, 0.13, 32.36], [-16.47, 5.58, 31.09], [-15.87, 1.84, 31.1], [-0.31, 0.2, 30.37], [-3.26, 3.93, 30.37], [-0.39, 3.49, 30.17], [-14.69, 7.22, 30.18], [-1.46, 5.58, 29.31], [-2.11, 1.84, 29.31], [-16.48, 7.34, 28.19], [-15.86, 3.6, 28.19], [-0.3, 1.97, 27.39], [-3.27, 5.68, 27.37], [-0.4, 5.26, 27.13], [-14.68, 1.52, 27.13], [-1.46, 7.35, 26.34], [-2.1, 3.61, 26.36], [-16.42, 1.68, 25.21], [-15.93, 5.42, 25.21], [-0.39, 3.79, 24.49], [-3.23, 0.08, 24.28], [-0.32, 7.07, 24.1], [-14.76, 3.32, 24.1], [-1.44, 1.72, 23.74], [-2.06, 5.44, 23.58]], "relaxed_positions_A": [[-12.95, 2.49, 6.52], [-10.78, 1.25, 8.2], [-12.95, 0.0, 10.16], [-12.95, 2.49, 12.08], [-10.79, 1.25, 13.77], [-12.95, 7.48, 16.32], [-12.96, 2.52, 17.83], [-10.83, 1.48, 20.01], [-12.82, 0.0, 21.48], [-15.1, 6.23, 6.52], [-12.94, 4.99, 8.2], [-15.1, 3.74, 10.16], [-15.11, 6.23, 12.08], [-12.95, 4.98, 13.77], [-15.11, 3.74, 16.32], [-15.1, 6.2, 17.87], [-12.93, 4.79, 20.11], [-15.21, 3.59, 21.56], [-8.63, 2.49, 6.52], [-6.47, 1.25, 8.2], [-8.63, 0.0, 10.16], [-8.63, 2.49, 12.08], [-6.47, 1.25, 13.77], [-8.63, 0.0, 16.32], [-8.61, 2.48, 17.87], [-6.48, 1.31, 20.23], [-8.85, 0.14, 21.59], [-10.79, 6.23, 6.52], [-8.63, 4.99, 8.2], [-10.79, 3.74, 10.16], [-10.79, 6.23, 12.08], [-8.63, 4.98, 13.77], [-10.79, 3.74, 16.32], [-10.79, 6.25, 17.86], [-8.62, 5.05, 20.23], [-10.7, 3.74, 21.95], [-4.32, 2.49, 6.52], [-2.15, 1.25, 8.2], [-4.32, 0.0, 10.16], [-4.32, 2.49, 12.08], [-2.16, 1.25, 13.77], [-4.32, 0.0, 16.32], [-4.32, 2.51, 17.86], [-2.17, 1.05, 20.1], [-4.4, 7.48, 21.95], [-6.47, 6.23, 6.52], [-4.31, 4.99, 8.2], [-6.47, 3.74, 10.16], [-6.47, 6.23, 12.08], [-4.32, 4.98, 13.77], [-6.47, 3.74, 16.32], [-6.5, 6.22, 17.87], [-4.27, 5.22, 20.01], [-6.25, 3.88, 21.58], [-17.26, 2.49, 6.52], [-15.1, 1.25, 8.2], [-17.26, 0.0, 10.16], [0.0, 2.49, 12.08], [-15.11, 1.25, 13.77], [0.0, 0.0, 16.32], [-0.01, 2.47, 17.87], [-15.1, 1.17, 19.98], [-17.15, 7.33, 21.56], [-2.16, 6.23, 6.52], [-17.26, 4.99, 8.2], [-2.16, 3.74, 10.16], [-2.16, 6.23, 12.08], [0.0, 4.98, 13.77], [-2.16, 3.74, 16.32], [-2.14, 6.26, 17.83], [-0.01, 4.9, 19.98], [-2.29, 3.74, 21.48], [-4.99, 3.83, 33.84], [-4.35, 0.09, 33.85], [-6.1, 5.93, 33.28], [-8.99, 2.19, 33.28], [-6.04, 1.74, 33.09], [-3.29, 5.48, 33.09], [-7.31, 3.84, 32.41], [-7.77, 0.11, 32.41], [-4.97, 5.56, 31.14], [-4.37, 1.82, 31.15], [-6.07, 0.18, 30.41], [-9.02, 3.91, 30.41], [-6.15, 3.47, 30.22], [-3.18, 7.2, 30.22], [-7.22, 5.56, 29.36], [-7.87, 1.82, 29.36], [-4.96, 7.27, 28.25], [-4.35, 3.55, 28.25], [-6.05, 1.92, 27.47], [-9.03, 5.65, 27.47], [-6.15, 5.17, 27.13], [-3.18, 1.42, 27.18], [-7.22, 7.3, 26.45], [-7.86, 3.56, 26.45], [-4.9, 1.76, 25.28], [-4.36, 5.43, 25.23], [-6.09, 3.85, 24.22], [-9.0, 0.11, 24.22], [-6.08, 7.03, 24.25], [-3.25, 3.33, 24.23], [-7.18, 1.7, 23.85], [-7.91, 5.44, 23.85], [-10.74, 3.83, 33.84], [-10.1, 0.09, 33.85], [-11.85, 5.93, 33.28], [-14.74, 2.19, 33.28], [-11.79, 1.74, 33.09], [-9.05, 5.48, 33.09], [-13.07, 3.84, 32.41], [-13.53, 0.11, 32.41], [-10.72, 5.56, 31.14], [-10.12, 1.82, 31.15], [-11.83, 0.18, 30.41], [-14.77, 3.91, 30.41], [-11.9, 3.47, 30.22], [-8.94, 7.2, 30.22], [-12.97, 5.56, 29.36], [-13.62, 1.82, 29.36], [-10.74, 7.29, 28.25], [-10.13, 3.54, 28.25], [-11.82, 1.91, 27.44], [-14.77, 5.67, 27.47], [-11.91, 5.16, 27.18], [-8.94, 1.43, 27.13], [-13.0, 7.29, 26.43], [-13.65, 3.56, 26.4], [-10.73, 1.69, 25.23], [-10.18, 5.49, 25.28], [-11.85, 3.85, 24.32], [-14.72, 0.09, 24.51], [-11.84, 7.07, 24.23], [-9.01, 3.3, 24.25], [-13.01, 1.71, 23.72], [-13.67, 5.49, 23.78], [-16.49, 3.83, 33.84], [-15.85, 0.09, 33.85], [-0.35, 5.93, 33.28], [-3.23, 2.19, 33.28], [-0.29, 1.74, 33.09], [-14.8, 5.48, 33.09], [-1.56, 3.84, 32.41], [-2.02, 0.11, 32.41], [-16.47, 5.56, 31.14], [-15.88, 1.82, 31.15], [-0.32, 0.18, 30.41], [-3.26, 3.91, 30.41], [-0.4, 3.47, 30.22], [-14.69, 7.2, 30.22], [-1.46, 5.56, 29.36], [-2.12, 1.82, 29.36], [-16.49, 7.28, 28.25], [-15.86, 3.55, 28.25], [-0.31, 1.93, 27.47], [-3.27, 5.64, 27.44], [-0.39, 5.19, 27.22], [-14.7, 1.45, 27.22], [-1.44, 7.3, 26.4], [-2.09, 3.55, 26.43], [-16.42, 1.72, 25.29], [-15.93, 5.46, 25.29], [-0.37, 3.82, 24.51], [-3.23, 0.12, 24.32], [-0.32, 7.09, 24.16], [-14.77, 3.35, 24.16], [-1.42, 1.76, 23.78], [-2.07, 5.45, 23.72]], "largest_force_eV_per_A": 0.023}, "notes_on_the_results": {"warnings": ["Sb₂Te has few states at its Fermi level, which its faces, strain or doping can therefore move, and it's calculated without spin–orbit coupling. On this k-mesh its slab shows a gap of 0.34 eV, within which that level is unsure, and the standard errors allow half of it."]}, "run_times": ["structure search with the learned potential PET-MAD and D3 (168 atoms): 341 s on 16 vCPUs (AMD EPYC).", "r²SCAN+rVV10 relaxation of a slab in our DFT code, 5 runs (72 to 168 atoms): 61 to 802 s each on 16 vCPUs (AMD EPYC, Intel Xeon).", "r²SCAN+rVV10 single point of a slab in our DFT code, 2 runs (168 atoms): 304 to 540 s each on 60 vCPUs (Intel Xeon).", "r²SCAN+rVV10 single point of a slab in our DFT code, 3 runs (72 to 96 atoms): 56 to 162 s each on 16 vCPUs (AMD EPYC)."]}